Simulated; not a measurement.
{"property": "hyperfine couplings of a paramagnetic defect, as ESR and ENDOR would see them", "host": "monoclinic HfO₂", "formula": "HfO2", "defect": "Mg on a site of Hf", "symbol": "Mg_Hf", "charge": -1, "spin_S": "1/2", "method": "Every coupling is calculated by DFT, and not measured, in the plane-wave PAW program VASP 6.6.1 (a patched build), with the tensors as in Szász, Hornos, Marsman and Gali (Phys. Rev. B 88, 075202). Each is under its method's name: the screened hybrid HSE06; DD-PBE0, an unscreened hybrid with a share of 1/ε∞ = 0.22 of exact exchange (with ε∞ from r²SCAN in our DFT code); the meta-GGA r²SCAN; or the GGA PBEsol. With less exact exchange a trapped carrier tends to spread further. The cell has 144 sites, on r²SCAN's lattice from our DFT code, with the Γ point alone, a cutoff of 405 eV and the PAW files Hf_sv, Mg_pv and O. The starting structure and the spin came from an earlier search over sites, shapes and spins, in r²SCAN and HSE06 in our DFT code. HSE06 relaxed it at that spin, aiming at forces under 0.05 eV/Å. Each method was then made self-consistent at that one structure and spin, from HSE06's orbitals. The contact term includes VASP's perturbative term for the core's polarisation at O, which VASP finds with a GGA's potential in every method. It leaves out the frozen core's polarisation at Hf and Mg. No quadrupole coupling is given for Hf, as the field gradient there depends too much on the PAW file or on spin–orbit coupling. The calculation is scalar-relativistic, with no spin–orbit coupling, and so has no g shift and no orbital term. It has no vibrations either. Nuclear spins, moments and abundances are from EasySpin's table, after Stone (IAEA INDC(NDS)-0658 and 0650).", "lab_check": "For nuclei other than transition-metal guests' own, the method passed its check against 73 measured couplings of 45 centres: HSE06's median error in a coupling's size was 7%, with 65 within 30%. DD-PBE0's was 7%, r²SCAN's 10% and PBEsol's 19%. HSE06's median error in 16 measured quadrupole couplings' sizes was 8%, and 58 of 71 centres had the point group of their source's model. Signs weren't checked, and many of the measured values were read from abstracts or from others' tables. Another 8 measured centres have no finished calculation.", "known_error": "In tests in HSE06 on a few centres, the largest coupling of the atom with the most spin changed by up to 7% in a cell twice as large (5 centres, in SiC, AlN, Si₃N₄ and HfO₂), by up to 3% with a higher cutoff and finer grids (9 centres), and by under 1% when relaxed further (10). In the first two of those tests, weaker couplings changed by up to 11% and 6%. All of those were at the Γ point. For five more centres in smaller cells of InGaZnO₄, In₂O₃ and ZnO, three of them at a mean-value point, the higher cutoff and finer grids changed none by over 4%. In narrower gaps the spin reaches further, and the errors are larger: for Se⁺ in Si, in PBEsol, 512 sites on a mesh changed the nearest Si's coupling by about 20%, and a weaker one by over a factor of two. Each PAW file was tested on a few small radicals or free ions, against all-electron X2C in PySCF in the same functional, with the coupling's operator by our own code. Each isotope below has VASP's error in a for the worst test with s-like spin, and for the worst with pure p or d spin, whose a comes from polarisation alone, where there was such a test. Those errors are percentages of the all-electron HSE06 value, and a positive one lies on the side away from zero. With p or d spin, much of r²SCAN's and PBEsol's difference from HSE06 in a is this error in the core's treatment, so b and the atoms' spins compare the functionals more fairly. The field gradients weren't tested in that way. Quadrupole couplings of B, Zn, Ga, Ge and In may be somewhat off. Searching 61 defects again, with three times the random moves, found a lower state at 7 of their 183 stable charges (4%).", "definitions": "Couplings are for H = S·A·I, with the state's whole spin S, and include the sign of the isotope's magnetic moment. The isotropic part a is the contact term. The axial part b is half of the dipolar principal value of largest size, so an axial tensor has a + 2b along its axis and a − b across it. At g = 2, 28.0 MHz splits a line by 1 mT. Vzz is the electric field gradient's principal value of largest size, and η is |Vxx − Vyy|/|Vzz|. In the methods other than HSE06, b and Vzz are from the principal values whose axes lie nearest to HSE06's. An atom's spin is the net spin, in electrons, of all the space that is nearer to it than to any other atom, so a vacancy's is shared among its neighbours. The parts by angular momentum are those within its PAW sphere, which misses much of a diffuse orbital and can take in some of a neighbour's. Places are in Å from the defect's middle. They and the axes are in the Cartesian frame of the primitive cell below. A small v is a vacancy.", "notes": ["In the search this charge was never the lowest, at any Fermi level in the gap, so it would be seen only out of equilibrium, as after light or irradiation."], "structure_in_HSE06": {"in_words": "One Mg lies on a 7-fold site of Hf, with 7 O at 2.02 to 2.55 Å.", "atoms_as_element_x_y_z_spin": ["Mg 0.00 0.00 0.00 0.00", "O -1.78 -0.93 -0.17 0.02", "O -0.77 0.86 -1.79 0.02", "O 1.13 -1.44 -1.10 0.00", "O 0.68 -1.32 1.56 0.00", "O -1.21 1.59 0.84 0.87", "O 1.61 1.29 -0.88 0.00", "O 1.18 1.30 1.86 0.00"]}, "spin_on_all_atoms_by_element": {"HSE06": {"Hf": -0.03, "Mg": 0.0, "O": 1.03}, "DD-PBE0": {"Hf": -0.03, "Mg": 0.0, "O": 1.03}, "r²SCAN": {"Hf": -0.03, "Mg": 0.0, "O": 1.04}, "PBEsol": {"Hf": -0.03, "Mg": 0.0, "O": 1.04}}, "isotopes": {"²⁵Mg": {"I": "5/2", "γ/2π_MHz/T": -2.608, "Q_barn": 0.199, "natural_abundance_percent": 10.0, "tests_on_radicals": {"with s-like spin": {"all_electron_a_in_HSE06_MHz": -177, "VASP's_error_percent": {"HSE06": 0, "r²SCAN": -6, "PBEsol": 0}}, "VASP's_error_in_b_in_HSE06_percent": 1}}, "¹⁷O": {"I": "5/2", "γ/2π_MHz/T": -5.774, "Q_barn": -0.0256, "natural_abundance_percent": 0.038, "tests_on_radicals": {"with s-like spin": {"all_electron_a_in_HSE06_MHz": -275, "VASP's_error_percent": {"HSE06": 3, "r²SCAN": 15, "PBEsol": 6}}, "with pure p spin": {"all_electron_a_in_HSE06_MHz": -58.8, "VASP's_error_percent": {"HSE06": 5, "r²SCAN": 69, "PBEsol": 19}}, "VASP's_error_in_b_in_HSE06_percent": 2}}, "¹⁷⁷Hf": {"I": "7/2", "γ/2π_MHz/T": 1.728, "Q_barn": 3.37, "natural_abundance_percent": 18.6, "tests_on_radicals": {"with pure d spin": "none", "with s-like spin": {"all_electron_a_in_HSE06_MHz": 511, "VASP's_error_percent": {"HSE06": 10, "r²SCAN": 10, "PBEsol": 12}}, "VASP's_error_in_b_in_HSE06_percent": -7}}}, "about_the_shells": "No symmetry was imposed on the runs. The approximate point group has those of the crystal's operations that keep the nearby atoms within 0.07 Å (0.2 Å in a flexible network, if its bonds match), and the main spins and their couplings within 15%, in HSE06 or on a mesh if one was run. Spins and tensors are averaged over it, since the supercell and its k-point often have less symmetry than the defect. Where they split like nuclei by more than that, the group found is too low. A shell is the nuclei of one element that lie about as far from the defect's middle and whose principal values match within about 5% of the largest, by symmetry or by chance. Its values are their mean, and its place, neighbours and axis are those of one of them. Only the defect's own atoms, those with the most spin and the most strongly coupled are given, and none that lies nearly as close to the defect's image in the next cell. The values are for one frozen structure, whose spin can be gathered on fewer atoms than ESR finds. A real centre that hops or tunnels between like distortions shows their average, and one on another of the host's sites may differ.", "approximate_point_group": "C1", "shells": [{"nucleus": "²⁵Mg", "count": 1, "role": "the defect's own", "place_Å": "0.00 0.00 0.00", "from_the_nearest_atom_with_the_most_spin_Å": 2.17, "neighbours": "6 O at 2.02 to 2.25 Å", "spin_on_each_atom": {"HSE06": -0.004, "DD-PBE0": -0.004, "r²SCAN": -0.004, "PBEsol": -0.003}, "spin_in_its_sphere_in_HSE06": {"s": -0.001, "p": -0.001}, "isotropic_a_MHz": {"HSE06": 1.96, "DD-PBE0": 1.95, "r²SCAN": 1.96, "PBEsol": 1.95}, "axial_b_MHz": {"HSE06": -0.25, "DD-PBE0": -0.25, "r²SCAN": -0.19, "PBEsol": -0.16}, "principal_values_in_HSE06_MHz": [2.22, 2.2, 1.47], "axis_of_b_in_HSE06": "-0.58 0.73 0.36", "quadrupole_coupling_eQVzz/h_MHz": {"HSE06": 4.78, "DD-PBE0": 4.71, "r²SCAN": 4.45, "PBEsol": 3.82}, "η_in_HSE06": 0.14}, {"nucleus": "¹⁷O", "count": 1, "role": "the one with the most spin in HSE06", "place_Å": "-1.21 1.59 0.84", "neighbours": "2 Hf at 2.16 to 2.23 Å and 1 Mg at 2.17 Å", "spin_on_each_atom": {"HSE06": 0.868, "DD-PBE0": 0.853, "r²SCAN": 0.771, "PBEsol": 0.591}, "spin_in_its_sphere_in_HSE06": {"s": 0.012, "p": 0.684}, "isotropic_a_MHz": {"HSE06": -44.4, "DD-PBE0": -42.3, "r²SCAN": -89.2, "PBEsol": -21.3}, "core's_part_of_a_in_HSE06_MHz": 108, "axial_b_MHz": {"HSE06": -127, "DD-PBE0": -125, "r²SCAN": -115, "PBEsol": -85.7}, "principal_values_in_HSE06_MHz": [-298, 83.0, 82.3], "axis_of_b_in_HSE06": "0.52 0.66 -0.54", "quadrupole_coupling_eQVzz/h_MHz": {"HSE06": -15.0, "DD-PBE0": -14.8, "r²SCAN": -13.3, "PBEsol": -9.42}, "η_in_HSE06": 0.08}, {"nucleus": "¹⁷O", "count": 1, "place_Å": "-1.61 0.83 3.41", "from_the_nearest_atom_with_the_most_spin_Å": 2.71, "neighbours": "3 Hf at 2.04 to 2.18 Å", "spin_on_each_atom": {"HSE06": 0.045, "DD-PBE0": 0.048, "r²SCAN": 0.06, "PBEsol": 0.073}, "spin_in_its_sphere_in_HSE06": {"s": 0.002, "p": 0.041}, "isotropic_a_MHz": {"HSE06": -10.4, "DD-PBE0": -10.1, "r²SCAN": -13.2, "PBEsol": -7.39}, "core's_part_of_a_in_HSE06_MHz": 6.67, "axial_b_MHz": {"HSE06": -8.09, "DD-PBE0": -8.53, "r²SCAN": -10.4, "PBEsol": -11.5}, "principal_values_in_HSE06_MHz": [-26.6, -2.47, -2.1], "axis_of_b_in_HSE06": "-0.18 0.06 0.98", "quadrupole_coupling_eQVzz/h_MHz": {"HSE06": 1.33, "DD-PBE0": 1.31, "r²SCAN": 1.25, "PBEsol": 1.15}, "η_in_HSE06": 0.9}, {"nucleus": "¹⁷⁷Hf", "count": 1, "place_Å": "-2.99 2.80 0.56", "from_the_nearest_atom_with_the_most_spin_Å": 2.16, "neighbours": "7 O at 2.03 to 2.22 Å", "spin_on_each_atom": {"HSE06": -0.012, "DD-PBE0": -0.012, "r²SCAN": -0.013, "PBEsol": -0.011}, "spin_in_its_sphere_in_HSE06": {"s": -0.001, "p": -0.001, "d": -0.012}, "isotropic_a_MHz": {"HSE06": -19.4, "DD-PBE0": -19.0, "r²SCAN": -19.3, "PBEsol": -15.1}, "axial_b_MHz": {"HSE06": -0.87, "DD-PBE0": -0.84, "r²SCAN": -0.79, "PBEsol": -0.52}, "principal_values_in_HSE06_MHz": [-21.2, -18.9, -18.2], "axis_of_b_in_HSE06": "0.81 -0.58 -0.05"}, {"nucleus": "¹⁷O", "count": 1, "place_Å": "-1.69 4.18 -0.17", "from_the_nearest_atom_with_the_most_spin_Å": 2.82, "neighbours": "3 Hf at 2.03 to 2.16 Å", "spin_on_each_atom": {"HSE06": 0.036, "DD-PBE0": 0.038, "r²SCAN": 0.049, "PBEsol": 0.061}, "spin_in_its_sphere_in_HSE06": {"s": 0.001, "p": 0.033}, "isotropic_a_MHz": {"HSE06": -6.41, "DD-PBE0": -6.16, "r²SCAN": -8.83, "PBEsol": -4.25}, "core's_part_of_a_in_HSE06_MHz": 5.36, "axial_b_MHz": {"HSE06": -6.51, "DD-PBE0": -6.88, "r²SCAN": -8.48, "PBEsol": -9.67}, "principal_values_in_HSE06_MHz": [-19.4, 0.27, -0.08], "axis_of_b_in_HSE06": "-0.43 0.90 -0.02", "quadrupole_coupling_eQVzz/h_MHz": {"HSE06": -1.04, "DD-PBE0": -1.05, "r²SCAN": -1.11, "PBEsol": -1.08}, "η_in_HSE06": 0.57}, {"nucleus": "¹⁷⁷Hf", "count": 1, "place_Å": "-0.39 2.34 2.77", "from_the_nearest_atom_with_the_most_spin_Å": 2.23, "neighbours": "7 O at 2.04 to 2.23 Å", "spin_on_each_atom": {"HSE06": -0.011, "DD-PBE0": -0.011, "r²SCAN": -0.012, "PBEsol": -0.01}, "spin_in_its_sphere_in_HSE06": {"p": -0.001, "d": -0.011}, "isotropic_a_MHz": {"HSE06": -16.0, "DD-PBE0": -15.7, "r²SCAN": -16.0, "PBEsol": -13.1}, "axial_b_MHz": {"HSE06": -0.72, "DD-PBE0": -0.7, "r²SCAN": -0.67, "PBEsol": -0.45}, "principal_values_in_HSE06_MHz": [-17.5, -15.7, -14.9], "axis_of_b_in_HSE06": "0.35 0.45 0.82"}, {"nucleus": "¹⁷O", "count": 1, "place_Å": "-1.78 -0.93 -0.17", "from_the_nearest_atom_with_the_most_spin_Å": 2.78, "neighbours": "2 Hf at 1.98 to 2.06 Å and 1 Mg at 2.02 Å", "spin_on_each_atom": {"HSE06": 0.021, "DD-PBE0": 0.023, "r²SCAN": 0.037, "PBEsol": 0.055}, "spin_in_its_sphere_in_HSE06": {"s": 0.001, "p": 0.019}, "isotropic_a_MHz": {"HSE06": -5.05, "DD-PBE0": -5.09, "r²SCAN": -7.68, "PBEsol": -5.18}, "core's_part_of_a_in_HSE06_MHz": 3.0, "axial_b_MHz": {"HSE06": -3.88, "DD-PBE0": -4.24, "r²SCAN": -6.27, "PBEsol": -8.63}, "principal_values_in_HSE06_MHz": [-12.8, -1.2, -1.15], "axis_of_b_in_HSE06": "0.04 0.84 0.55", "quadrupole_coupling_eQVzz/h_MHz": {"HSE06": 0.8, "DD-PBE0": 0.82, "r²SCAN": 1.0, "PBEsol": 1.13}, "η_in_HSE06": 0.61}, {"nucleus": "¹⁷O", "count": 1, "place_Å": "-0.77 0.86 -1.79", "from_the_nearest_atom_with_the_most_spin_Å": 2.77, "neighbours": "2 Hf at 1.98 to 2.00 Å and 1 Mg at 2.13 Å", "spin_on_each_atom": {"HSE06": 0.021, "DD-PBE0": 0.023, "r²SCAN": 0.039, "PBEsol": 0.061}, "spin_in_its_sphere_in_HSE06": {"s": 0.001, "p": 0.019}, "isotropic_a_MHz": {"HSE06": -3.13, "DD-PBE0": -3.11, "r²SCAN": -5.85, "PBEsol": -3.25}, "core's_part_of_a_in_HSE06_MHz": 3.14, "axial_b_MHz": {"HSE06": -4.02, "DD-PBE0": -4.41, "r²SCAN": -6.81, "PBEsol": -9.62}, "principal_values_in_HSE06_MHz": [-11.2, 0.94, 0.83], "axis_of_b_in_HSE06": "-0.20 0.47 0.86", "quadrupole_coupling_eQVzz/h_MHz": {"HSE06": 1.17, "DD-PBE0": 1.18, "r²SCAN": 1.34, "PBEsol": 1.41}, "η_in_HSE06": 0.05}], "agreement_between_methods": {"about": "Each is against HSE06. The overlap is 1 − Σ|s − s′|/Σ(|s| + |s′|) over all atoms, and is 1 where their spins are the same. The counts and the mean are over the shells above that have a principal value of 5 MHz or more in HSE06, and the mean is of the changes' sizes, in the principal value whose axis lies nearest to that of HSE06's largest. DD-PBE0 has nearly HSE06's share of exact exchange in this host, so their agreement is little test.", "DD-PBE0": {"overlap_of_the_atoms'_spins": 0.99, "shells_with_the_same_sign_of_a": "7 of 7", "same_strongest_shell": true, "mean_change_in_the_largest_principal_value_percent": 3}, "r²SCAN": {"overlap_of_the_atoms'_spins": 0.9, "shells_with_the_same_sign_of_a": "7 of 7", "same_strongest_shell": true, "mean_change_in_the_largest_principal_value_percent": 29}, "PBEsol": {"overlap_of_the_atoms'_spins": 0.73, "shells_with_the_same_sign_of_a": "7 of 7", "same_strongest_shell": true, "mean_change_in_the_largest_principal_value_percent": 42}}, "host_crystal": {"space_group": "P2_1/c", "primitive_cell_Å": ["5.1136 0.0000 -0.0068", "0.0000 5.1816 0.0000", "-0.8647 0.0000 5.2237"], "supercell_matrix": [[-1, 2, -1], [1, 2, 1], [2, -1, -1]], "nearest_image_Å": 12.4}, "run_times": ["a rough start in PBEsol or PBEsol+U, an HSE06 relaxation, and the couplings in HSE06 and then in the three other methods, in VASP (144 atoms): 8,206 s on 16 vCPUs (AMD EPYC)."]}